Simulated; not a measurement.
{"formula": "NiZn3", "space_group": "P6_3/mmc", "property": "relaxed structure and formation energy", "method": {"name": "r²SCAN", "program": "dft", "known_error": "On alloys and other crystals with few anions or none in our tests, it missed measured formation enthalpies by 0.05 eV per atom and volumes by 1.5% on average. Its competing phases and elements may have used any of our builds. Put on one zero, their energies agreed within 0.13 meV per atom in nine of ten, but about one magnetic run in fifty ended in another state."}, "notes": ["A learned potential took the relaxation's first steps, and DFT finished it. No distortion of lower symmetry was looked for, except any that an order of spins or orbitals brings, so the crystal may be unstable against one.", "The hull is built from a list of measured and predicted phases of these elements, in the same method. Most of those were relaxed by a learned potential and then loosely by DFT, which in a few left the potential's cell as it was.", "In our tests the cohesive energies of 22 transition metals missed by 0.4 eV per atom on average, and a compound carries its elements' errors in proportion.", "The states at the Fermi level are averaged over about 0.1 eV.", "The formation energy is relative to ferromagnetic fcc Ni and hcp Zn.", "The relaxed crystal is itself among the listed phases, one from the Materials Project."], "structure": {"cell": {"a": 5.243, "c": 4.224}, "sites": [["Ni", "2c", "1/3", "2/3", 0.25], ["Zn", "6h", 0.8295, 0.659, 0.25]], "relaxed_in": "r²SCAN", "before_relaxation": {"source": "a calculated one from the Open Quantum Materials Database", "space_group": "P6_3/mmc", "cell": {"a": 5.32, "c": 4.283}, "sites": [["Ni", "2c", "1/3", "2/3", 0.25], ["Zn", "6h", 0.8295, 0.659, 0.25]]}}, "values": {"formation_energy_eV_per_atom": -0.171, "energy_above_hull_meV_per_atom": 34, "cohesive_energy_eV_per_atom": 2.44, "band_gap_eV": 0.0, "states_at_fermi_level_per_eV_per_atom": 0.37, "unenhanced_sommerfeld_coefficient_mJ_per_K2_per_mol_of_atoms": 0.87, "density_g_per_cm3": 8.42, "volume_Å3_per_atom": 12.57, "magnetic_order": "none", "dimensions_of_bonding": 3, "is_polar": false, "nearest_neighbours_Å": {"Zn–Zn": 2.56, "Ni–Zn": 2.58}, "neighbours": {"Ni": "12 Zn (6 at 2.58 and 6 at 2.62 Å) [anticuboctahedron]", "Zn": "8 Zn (2 at 2.56, 4 at 2.62 and 2 at 2.68 Å) and 4 Ni (2 at 2.58 and 2 at 2.62 Å) [anticuboctahedron]"}, "shortest_distances_of_other_pairs_Å": {"Ni–Ni": 3.69}, "lowest_mixture_of_other_formulas": [{"formula": "Ni16Zn53", "space_group": "Cmce", "share_of_atoms": 0.932, "formation_energy_eV_per_atom": -0.201, "structure_is_from": "the Materials Project"}, {"formula": "NiZn", "space_group": "P4/mmm", "share_of_atoms": 0.068, "formation_energy_eV_per_atom": -0.254, "structure_is_from": "the Materials Project"}], "energy_above_that_mixture_meV_per_atom": 34}, "notes_on_the_results": {"notes": ["Another structure of this formula, one from the Materials Project in space group I4/mmm, lies 1 meV per atom below the crystal, which counts as a tie, and has nearly the same volume.", "No lower state came from starting with parallel or opposed spins."]}, "run_times": {"relaxation_and_ground_state": ["The learned potential PET-OMat, first guess at the structure, which DFT may not use (8 atoms): 11 s on 4 vCPUs (AMD EPYC).", "r²SCAN single point, 10 runs (8 atoms): from 7 s (441 k-points, light settings) to 14 s (441 k-points, spin-polarised, light settings) on 4 vCPUs (AMD EPYC), summing to 96 s.", "r²SCAN single point, 4 runs (16 atoms, spin-polarised, light settings): from 9 s (245 k-points) to 13 s (240 k-points) on 16 vCPUs (AMD EPYC), summing to 44 s.", "r²SCAN relaxation (8 atoms, 441 k-points, 6 steps): 14 s on 4 vCPUs (AMD EPYC).", "r²SCAN relaxation (8 atoms, 1,200 k-points, 4 steps): 9 s on 16 vCPUs (AMD EPYC).", "r²SCAN single point with band energies (8 atoms, 576 k-points, bands at 209 k-points): 18 s on 4 vCPUs (AMD EPYC).", "Together these used 23 vCPU-minutes."]}}